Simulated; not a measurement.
{"formula": "CaAl4O7", "space_group": "C2/c", "property": "lattice thermal conductivity", "of": {"temperature_K": 600}, "method": {"name": "the phonons' Boltzmann equation with three-phonon, four-phonon and isotope scattering, and wave-like tunnelling between branches, on forces from r²SCAN", "program": "The DFT code, phono3py 4.13 and FourPhonon 1.3, with our own scripts for the force constants", "known_error": "In our test of r²SCAN near 300 K on 7 crystals with such strongly damped phonons, it was typically a factor of 1.4 from the measured value, and mostly too low."}, "notes": ["The crystal is taken as perfectly ordered, and any mixing of its elements on one kind of site, as in a solid solution, would usually lower the conductivity, and greatly if their masses differ widely.", "The conductivity is a mean over directions, for the perfect lattice as it is at 0 K, whether or not that survives to this temperature.", "The force constants were fitted to the forces in 70 randomly displaced supercells, with Born charges found by perturbation theory with r²SCAN.", "The strongest bonds set the cubic forces' share, which says little of a loosely held atom.", "The carriers' medians are weighted by the heat that each mode carries, and that of the free path needn't be the product of the other two. These medians follow whichever modes still carry the heat, so more scattering can raise them.", "Branches are counted from the lowest at each wavevector.", "The phonons' mesh has 270 wavevectors, and a listed mode's share of the heat is that of all its equivalent wavevectors together. The modes nearest Γ also stand for the longer waves that the mesh misses, so their shares, and those of the lowest frequencies, depend on the mesh. The four-phonon rates are sampled at random, so the lifetime and share of a mode that is scattered mostly that way can be far off.", "Tunnelling between branches is in the conductivity, and is left out of the shares of the heat and of the medians.", "The grains' walls are taken to scatter every phonon. The values by axis within one grain have the bulk crystal's tunnelling.", "An element's sites are numbered in the order in which the structure lists them.", "Wavevectors q are in the reciprocal axes of the conventional cell.", "The remaining notes are on the crystal's structure and ground state.", "A crystal with this formula and space group has been made, but this one began from another, predicted structure, and needn't have the same arrangement of atoms.", "The gap in r²SCAN is typically 20 to 30% too narrow, by our tests."], "caution": "Some of these results are doubtful; see the notes after them.", "structure": {"cell": {"a": 12.647, "b": 9.104, "c": 5.207, "beta": 98.29}, "sites": [["Ca", "4e", 0, 0.1456, 0.25], ["Al", "8f", 0.1099, 0.4414, 0.5077], ["Al", "8f", 0.1704, 0.0938, 0.7213], ["O", "4e", 0, 0.4954, 0.25], ["O", "8f", 0.1147, 0.041, -0.0057], ["O", "8f", 0.1167, 0.2557, 0.5839], ["O", "8f", 0.1908, 0.4416, 0.2343]], "relaxed_in": "r²SCAN", "starting_structure": "a calculated one from the Open Quantum Materials Database"}, "values": {"conductivity_W_per_m_K": 3.8, "conductivity_by_axis_W_per_m_K": {"a": 3.4, "b": 3.3, "c": 4.6}, "principal_conductivities_W_per_m_K": [3.3, 3.4, 4.7], "isotopically_pure_conductivity_W_per_m_K": 3.8, "conductivity_in_100_nm_grains_W_per_m_K": 3.2, "conductivity_by_axis_within_one_100_nm_grain_W_per_m_K": {"a": 2.9, "b": 2.8, "c": 3.8}, "frequency_below_which_heat_is_carried_in_100_nm_grains_cm-1": {"50%": 101, "90%": 500}, "percent_of_heat_by_the_lowest_three_branches_in_100_nm_grains": 57, "lattice_thermal_diffusivity_mm2_per_s": 1.3, "isochoric_heat_capacity_MJ_per_m3_K": 2.97, "heat_carriers": {"median_free_path_nm": 12, "median_speed_km_per_s": 3.8, "median_lifetime_ps": 2.6, "percent_of_heat_capacity_that_carries_half_the_heat": 0.52}, "frequency_below_which_heat_is_carried_cm-1": {"50%": 86, "90%": 438}, "percent_of_heat_by_frequency_cm-1": {"0 to 100": 61, "100 to 200": 15, "200 to 300": 7, "300 to 400": 6, "400 to 500": 4, "500 to 600": 3, "over 600": 5}, "percent_of_heat_by_branch": {"1": 24, "2": 28, "3": 15, "4": 2, "5": 2, "6": 1, "7 to 72": 28}, "modes_that_carry_the_most_heat": [{"branch": 2, "at": "q = (0, 0, 1/9)", "equivalent_wavevectors": 2, "frequency_cm-1": 34, "speed_km_per_s": 4.8, "lifetime_ps": 49, "percent_of_heat": 7.4}, {"branch": 1, "at": "q = (1/3, 0, 0)", "equivalent_wavevectors": 2, "frequency_cm-1": 33, "speed_km_per_s": 3.9, "lifetime_ps": 33, "percent_of_heat": 4.2}, {"branch": 2, "at": "q = (1/3, 1/5, −1/9)", "equivalent_wavevectors": 4, "frequency_cm-1": 70, "speed_km_per_s": 5.2, "lifetime_ps": 9.6, "percent_of_heat": 3.2}, {"branch": 1, "at": "q = (0, 1/5, 0)", "equivalent_wavevectors": 2, "frequency_cm-1": 24, "speed_km_per_s": 3.2, "lifetime_ps": 46, "percent_of_heat": 3.1}, {"branch": 2, "at": "q = (0, 1/5, 0)", "equivalent_wavevectors": 2, "frequency_cm-1": 35, "speed_km_per_s": 4.6, "lifetime_ps": 19, "percent_of_heat": 2.7}, {"branch": 3, "at": "q = (0, 1/5, 1/9)", "equivalent_wavevectors": 4, "frequency_cm-1": 86, "speed_km_per_s": 7.8, "lifetime_ps": 3.2, "percent_of_heat": 2.3}, {"branch": 1, "at": "q = (1/3, 0, 1/9)", "equivalent_wavevectors": 2, "frequency_cm-1": 55, "speed_km_per_s": 4.5, "lifetime_ps": 18, "percent_of_heat": 2.2}, {"branch": 1, "at": "q = (1/3, 0, −1/9)", "equivalent_wavevectors": 2, "frequency_cm-1": 37, "speed_km_per_s": 3.7, "lifetime_ps": 22, "percent_of_heat": 2.2}], "heat_capacity_weighted_anharmonic_linewidth_percent_of_frequency": 4.3, "cubic_forces_at_classical_thermal_displacements_percent_of_harmonic": 19, "four_phonon_percent_of_heat_carrying_phonons_scattering": 17, "tunnelling_percent_of_conductivity": 31}, "ground_state": {"method": "r²SCAN", "program": "dft", "energy_above_hull_meV_per_atom": 52, "magnetic_order": "none"}, "notes_on_the_results": {"notes": ["The direction of the lowest principal value lies along b.", "The conductivity would be 16% higher without four-phonon scattering, and 1% lower in the relaxation-time approximation.", "Our own correction for the longest sound waves, which phono3py's mesh samples poorly, gives 11% of the conductivity.", "Tunnelling isn't calculated again for the mean values without four-phonon scattering, with one isotope of each element and in grains, but is held at 1.2 W/(m K).", "By the fitted force constants, the lowest optical mode at Γ is 137 cm⁻¹, with 62% of its kinetic energy on O (31% on O3 and 22% on O4), 24% on Al (16% on Al1) and 14% on Ca; and the lowest mode of the waves that double the cell, at the zone-boundary point q = (1, 0, 0), is 70 cm⁻¹, with 49% of its kinetic energy on O (18% on O2 and 15% on O4), 32% on Al (19% on Al2 and 13% on Al1) and 20% on Ca.", "At 600 K its phonons are strongly damped. Heat then also shifts their frequencies, which is left out, and can change the value by a third or more.", "A separate calculation of its harmonic spectrum, by frozen waves, found no imaginary mode at its own wavevectors.", "The remaining notes are on the crystal's structure and ground state.", "Another structure of this formula, a measured one (COD 3500014) in space group C2/c too but with its atoms arranged differently, lies 49 meV per atom below the crystal."]}, "run_times": {"this_property": ["Drawing of randomly displaced supercells: 3 s on 4 vCPUs (Intel Xeon).", "r²SCAN single point, 72 runs: from 6 s (72 atoms, 4 k-points) to 24 s (120 atoms, 2×2×2 k-mesh) on 16 vCPUs, summing to 15 min.", "r²SCAN single point, 2 runs (96 atoms, 2 k-points): 22 to 23 s each on 4 vCPUs (AMD EPYC).", "r²SCAN DFPT permittivity and Born charges with their ground state (24 atoms, 30 k-points, further k-points of its own for the field's response): 12 s on 16 vCPUs (AMD EPYC).", "phono3py and FourPhonon, phonon Boltzmann transport with three-phonon scattering and randomly sampled four-phonon processes, after a fit of force constants to given forces (24 atoms, 270 three-phonon q-points): 9.2 min on 16 vCPUs (AMD EPYC).", "Together these used 6.6 vCPU-hours."]}}